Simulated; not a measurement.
{"formula": "Ni2Si", "space_group": "P4/nmm", "property": "plasma frequency and Fermi velocity", "method": {"name": "r²SCAN", "program": "The DFT code and BoltzTraP2 26.3.1", "known_error": "In our tests on 28 metals, its plasma frequencies missed the measured ones by 13% in the median and were mostly too high, most of all in the magnets Fe and FeSn, at 1.7 and 2.6 times the measured."}, "notes": ["BoltzTraP2 interpolated the bands from 288 irreducible k-points. The sums over the Fermi surface are at 300 K, without spin–orbit coupling. The plasma frequency is Drude's, unscreened. All electrons are taken to have one mean free path λ, which isn't calculated. Correlations that make electrons heavier are left out."], "values": {"plasma_frequency_eV": 3.36, "rms_fermi_velocity_1e5_m_per_s": 5.45, "resistivity_times_mean_free_path_1e-16_ohm_m2": 25.5, "lowest_plasma_frequency_eV": 3.06, "highest_plasma_frequency_eV": 3.5, "resistivity_times_mean_free_path_along_best_axis_1e-16_ohm_m2": 22.9, "resistivity_times_mean_free_path_along_worst_axis_1e-16_ohm_m2": 32.6}, "measured": ["Measured on Ni2Si (Pnma): plasma energy 2.4 eV (optical)."], "structure": {"origin_choice": 2, "cell": {"a": 3.404, "c": 5.818}, "sites": [["Ni", "2a", 0.75, 0.25, 0], ["Ni", "2c", 0.25, 0.25, 0.3596], ["Si", "2c", 0.25, 0.25, 0.7395]], "relaxed_in": "r²SCAN", "starting_structure": "a calculated one from the Alexandria database"}, "ground_state": {"method": "r²SCAN", "program": "dft", "energy_above_hull_meV_per_atom": 63, "magnetic_order": "none"}, "notes_on_the_results": {"notes": ["The plasma frequency is 3.50 eV in the ab plane and 3.06 along c, with a root mean square of 3.36. On their own k-mesh, these sums have 0.16 states per eV and atom at the Fermi level.", "The resistivity times λ is 22.9 × 10⁻¹⁶ Ω m² in the ab plane and 32.6 along c, with a harmonic mean of 25.5.", "The remaining notes are on the crystal's structure and ground state.", "The crystal lies 63 meV per atom above another structure of this formula, a measured one (COD 2310985) in space group Pnma."]}, "run_times": {"this_property": ["r²SCAN single point with band energies, 3 runs (6 atoms, 640 k-points): from 10 s (bands at 126 k-points) to 12 s (bands at 320 k-points) on 4 vCPUs (AMD EPYC), summing to 34 s.", "BoltzTraP2, band interpolation and Boltzmann transport, 2 runs (6 atoms, 6 bands): 8 s (126 irreducible k-points) and 8 s (288 irreducible k-points) on 4 vCPUs (Intel Xeon).", "Together these used 3.3 vCPU-minutes."]}}